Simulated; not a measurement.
{"formula": "Hf2Zn3Ga3", "space_group": "Pmmm", "property": "Bader charges", "method": {"name": "r²SCAN, with Bader's analysis of the density", "program": "our DFT code", "known_error": "In our tests on over 100 crystals, our DFT code's and VASP's mean charges of an element differed by 0.01 e in the median, and by about 0.3 e at most, in perchlorates, where our DFT code's match a calculation with all the electrons."}, "notes": ["A Bader charge is not an oxidation state: in a salt it's usually smaller, and in an alloy it also counts how the atoms share the space.", "Our own script averages the atoms' charges, and gives any maximum of the density on a bond between two like atoms of a non-metal or metalloid to those atoms.", "Electrons between the atoms, as in an electride, count as an atom's unless the density has a maximum there.", "The values leave out spin–orbit coupling."], "structure": {"cell": {"a": 3.999, "b": 4.046, "c": 7.937}, "sites": [["Hf", "2q", 0, 0, 0.2535], ["Zn", "1e", 0, 0.5, 0], ["Zn", "2t", 0.5, 0.5, 0.2413], ["Ga", "1b", 0.5, 0, 0], ["Ga", "1d", 0.5, 0, 0.5], ["Ga", "1g", 0, 0.5, 0.5]], "relaxed_in": "r²SCAN", "starting_structure": "a calculated one from the Open Quantum Materials Database"}, "values": {"mean_charges_e": {"Hf": 1.32, "Zn": -0.34, "Ga": -0.54}, "mean_basin_volumes_Å3": {"Hf": 14.6, "Zn": 15.5, "Ga": 17.6}}, "ground_state": {"method": "r²SCAN", "program": "our DFT code", "energy_above_hull_meV_per_atom": 0, "magnetic_order": "none"}, "run_times": {"this_property": ["Our DFT code, r²SCAN single point with Bader charges (8 atoms, 648 k-points): 35 s on 4 vCPUs (AMD EPYC)."]}}